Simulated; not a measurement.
{"formula": "RbPbLaBr6", "space_group": "P-31c", "property": "spin–orbit splittings at the band edges", "method": {"name": "r²SCAN with spin–orbit coupling", "program": "dft", "known_error": "In our tests on 11 semiconductors with no atom heavier than tellurium, r²SCAN's split-off energies were typically 5% under the measured ones (in Carrier and Wei, arXiv:cond-mat/0403409), while its gaps are usually too narrow, and its spin splittings have had only one test against measurement (Sakano et al., arXiv:1205.3005)."}, "notes": ["The bands, and so the gap, were made self-consistent with spin–orbit coupling, with no atom moved.", "The crystal has an inversion, which with time reversal keeps every level twofold, so no band's spins are split.", "Coordinates of k are in the reciprocal axes of the conventional cell.", "The remaining notes are on the crystal's structure and ground state.", "Without spin–orbit coupling, the gap in r²SCAN+rVV10 of a halide of Tl or Pb is typically about 10% too narrow.", "With spin–orbit coupling a gap in r²SCAN+rVV10 is usually too narrow, so it needn't be nearer the real one than the gap without."], "values": {"r²SCAN_gap_without_the_coupling_eV": 4.09, "r²SCAN_gap_with_the_coupling_eV": 3.69, "valence_top_at": "near k = (0.46, −0.21, 0.08)", "conduction_bottom_at": "near k = (0.33, 0.33, 0.17)", "valence_spin_splitting_meV": 0, "valence_spin_splitting_coefficient_α_eV_Å": 0, "conduction_spin_splitting_meV": 0, "conduction_spin_splitting_coefficient_α_eV_Å": 0}, "structure": {"cell": {"a": 7.771, "c": 13.862}, "sites": [["Rb", "2b", 0, 0, 0], ["Pb", "2c", "1/3", "2/3", 0.25], ["La", "2d", "2/3", "1/3", 0.25], ["Br", "12i", 0.0072, 0.3747, 0.628]], "relaxed_in": "r²SCAN+rVV10", "starting_structure": "a calculated one from the Alexandria database"}, "ground_state": {"method": "r²SCAN+rVV10", "program": "dft", "energy_above_hull_meV_per_atom": 74, "magnetic_order": "none"}, "notes_on_the_results": {"notes": ["Without the coupling, neither edge is a threefold level that lies clear of the other bands, so no split-off energy is given."]}, "run_times": {"this_property": ["r²SCAN single point, 2 runs (18 atoms): 18 s (18 k-points) and 32 s (75 k-points) on 4 vCPUs (Intel Xeon).", "r²SCAN single point with band energies, 2 runs (18 atoms, 18 k-points): 7 s (bands at 30 k-points) and 23 s (bands at 35 k-points) on 16 vCPUs.", "r²SCAN+SOC single point with band energies (18 atoms, 18 k-points, with a search for the band edges over many further k-points): 14 s on 16 vCPUs (AMD EPYC).", "Together these used 15 vCPU-minutes."]}}